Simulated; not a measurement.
{"formula": "SrAgGa2Sn", "space_group": "Imm2", "property": "electric field gradients and quadrupole couplings", "method": {"name": "r²SCAN", "program": "dft", "known_error": "In our tests on 74 crystals, 83 quadrupole couplings of various elements lay typically 10% from the measured ones, and within 25% four times in five, though small ones can be far off."}, "notes": ["The gradients are for atoms at rest. Vzz is the tensor's principal value of largest size. A coupling is the size of eQVzz/h, for the isotope's tabulated quadrupole moment Q (Stone, IAEA, INDC(NDS)-0833, 2021). A site's number counts its element's sites in the structure's order.", "Spin–orbit coupling is left out, which can move the gradients at and beside Sn. In our tests it moved some heavy elements' by next to nothing, and Bi's in Bi₂Se₃ by over half."], "caution": "Some of these results are doubtful; see the notes after them.", "values": {"sites": {"Sr": {"Vzz_1e21_V_per_m2": 1.73, "asymmetry": 0.29, "isotope": "87Sr", "quadrupole_coupling_size_MHz": 12.8, "highest_NQR_line_MHz": 2.11}, "Ag": {"Vzz_1e21_V_per_m2": -5.43, "asymmetry": 0.01}, "Ga1": {"Vzz_1e21_V_per_m2": -2.6, "asymmetry": 0.29, "Vzz_axis": "along a", "isotope": "69Ga", "quadrupole_coupling_size_MHz": 10.7, "highest_NQR_line_MHz": 5.45}, "Ga2": {"Vzz_1e21_V_per_m2": -4.35, "asymmetry": 0.4, "Vzz_axis": "along c", "isotope": "69Ga", "quadrupole_coupling_size_MHz": 18.0, "highest_NQR_line_MHz": 9.22}, "Sn": {"Vzz_1e21_V_per_m2": -6.16, "asymmetry": 0.07}}}, "structure": {"cell": {"a": 4.488, "b": 4.546, "c": 11.443}, "sites": [["Sr", "2a", 0, 0, 0], ["Ag", "2b", 0, 0.5, 0.2356], ["Ga", "2a", 0, 0, 0.615], ["Ga", "2b", 0, 0.5, 0.7321], ["Sn", "2a", 0, 0, 0.3788]], "relaxed_in": "r²SCAN", "starting_structure": "a calculated one from the Alexandria database"}, "ground_state": {"method": "r²SCAN", "program": "dft", "energy_above_hull_meV_per_atom": 29, "magnetic_order": "none"}, "notes_on_the_results": {"notes": ["By Löwdin's projections, Ga1's p orbital along the axis of Vzz holds 0.91 electrons, and the two across it 0.73 each on average; Ga2's p orbital along the axis of Vzz holds 0.77 electrons, and the two across it 0.70 each on average. These counts move charge from anions to cations, so they compare only between sites with like neighbours, and to about 0.03 electron. In our tests an imbalance of under 0.2 electron followed the gradient poorly.", "At Sr, Ag and Sn, a coarser mesh of k-points may change the gradient by up to a quarter, or by 0.04 × 10²¹ V/m² where it is small."]}, "run_times": {"this_property": ["r²SCAN single point with electric field gradients (5 atoms, 3,600 k-points): 24 s on 16 vCPUs (AMD EPYC).", "r²SCAN single point with electric field gradients (5 atoms, 1,600 k-points): 34 s on 4 vCPUs (AMD EPYC).", "r²SCAN single point (5 atoms, 864 k-points): 38 s on 4 vCPUs (AMD EPYC).", "Together these used 11 vCPU-minutes."]}}